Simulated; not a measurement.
{"formula": "Cs2RbNpCl6", "space_group": "P2_1/c", "property": "magnetic ground state among collinear orders", "method": {"name": "r²SCAN+U (U = 1 eV on Np)", "program": "dft", "known_error": "Our tests don't give its error for the magnetic order of a compound of Np or Pu, and it can choose the wrong order, or give one to a crystal that really has none."}, "notes": ["The moments are spins alone, and a site's is that within a sphere whose radius is about 0.4 of its atom's shortest bond.", "The values with spin–orbit coupling rest on a further run, with no atom moved and the spins started along c. All the others leave it out. A small change in an actinide's spin doesn't show that the coupling matters little.", "The moments on neptunium are the spins alone, without the orbital moment, which opposes the spin and is usually as large or larger. The real moments on neptunium, and their order, may be quite different, or they may vanish.", "This is the lowest state found from six collinear starts.", "With spin–orbit coupling a gap in r²SCAN+U is usually too narrow, so it needn't be nearer the real one than the gap without."], "caution": "Some of these results are doubtful; see the notes after them.", "structure": {"cell": {"a": 7.93, "b": 8.419, "c": 13.891, "beta": 124.56}, "sites": [["Cs", "4e", 0.2294, 0.0652, 0.7513], ["Rb", "2a", 0, 0, 0], ["Np", "2d", 0.5, 0, 0.5], ["Cl", "4e", 0.1727, 0.1831, 0.4524], ["Cl", "4e", 0.2739, 0.7248, 0.4493], ["Cl", "4e", 0.3651, 0.0353, 0.27]], "relaxed_in": "r²SCAN+U (U = 1 eV on Np)", "starting_structure": "a calculated one from the Alexandria database"}, "values": {"magnetic_order": "ferromagnetic", "kind_of_order_is_decided_in_this_method": false, "net_moment_μB_per_formula_unit": 4.0, "magnetisation_T": 0.12, "site_moments_μB": {"Np": 3.7}, "with_spin_orbit": {"sizes_of_spin_moments_μB": {"Np": 3.58}, "net_spin_moment_μB_per_formula_unit": 3.88}, "without_it_on_the_same_k_points": {"sizes_of_spin_moments_μB": {"Np": 3.7}, "net_spin_moment_μB_per_formula_unit": 4.0}}, "ground_state": {"method": "r²SCAN+U", "program": "dft", "energy_above_hull_meV_per_atom": 9}, "notes_on_the_results": {"notes": ["The magnetic order is undecided, since the lowest states are too close to rank with confidence. One of them has opposed spins and no net moment, and the values are for another. The spins lie 7.9 Å or more apart and hardly couple, so they would be paramagnetic at all but the lowest temperatures.", "The electrons with a U may settle in several states, and this is the lowest that a search found in this cell."]}}